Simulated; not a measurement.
{"conductor": "MoP (WC type)", "boundary": "(50-51) twin boundary", "disorientation_deg": 20, "series": ["The resistance of grain boundaries in MoP (WC type): twins by 180° on planes through [1-210]", "The resistance of the (50-51) twin boundary in WC type conductors"], "method": "Landauer transmission at zero bias between two semi-infinite perfect crystals, from plane-wave PAW DFT in our DFT code, in r²SCAN, PBEsol and LAK (the meta-GGA of Lebeda, Aschebrock and Kümmel), all on one structure. The junction's potential comes from a slab of 200 atoms, with about 15 Å or more of each crystal, k-points that span 57 Å or more, Fermi–Dirac occupations at 300 K and no search for lower electronic states. Each crystal's potential comes from a bulk run of its own. The plane waves fade out smoothly around 450 eV in r²SCAN, 300 eV in PBEsol and 570 eV in LAK. The conductance per area, G, is averaged over the electrons' energies at 300 K, with the atoms at rest, and is summed over 416 inequivalent k-points in r²SCAN, which the program refined. With G₁ and G₂ the perfect crystals' ballistic conductances, the specific resistance is 1/G − (1/G₁ + 1/G₂)/2, a formula that takes the arriving electrons' directions to be randomised. 1 fΩ m² is 10⁻¹⁵ Ω m². In r²SCAN, PBEsol and LAK we left out the program's second self-consistent run, at 300 K and on refined k-points.", "structure_found_by": "The clean boundary is flat, ordered and at 0 K. 1,330 trials on interatomic potentials, ranked by the learned potential PET-MAD, proposed its forms, at the crystal's own composition. r²SCAN relaxed the best in a periodic bicrystal, whose boundaries are about 13 Å apart, and this is the lowest that ended soundly, or the simplest that ties with it. It was then set between two perfect crystals at r²SCAN's lattice, which were held at the offset of that bicrystal's grains, and r²SCAN relaxed the 26 Å between them again, in a slab with about 7 Å or more of each.", "tests": "On 15 ordered grain boundaries in 11 conductors, 25 Å of each crystal in the slab changed the resistance by at most 0.5%. Relaxing a region about 10 Å thicker around each of those boundaries changed its resistance by at most 2%. As a second code, SIESTA with TBtrans repeated 200 of our smaller ordered boundaries in PBEsol, on the same structures and by the same formula. Of those, 95 had a guest, and 183 were drawn at random. It gave no result on 2 more. Our DFT code's whole resistance differed from SIESTA's by a median 1.3%, and by at most 20%.", "lab_check": "We found no usable measurement of the resistance of a boundary or fault in such a compound. On elemental metals' clean boundaries this method missed its lab check, as in earlier studies, since real polycrystals resisted up to several times as much.", "doubts": ["Some of these results are doubtful; see the notes after them."], "results": {"r²SCAN": {"specific_resistance_fOhm_m2": 2.31, "conductance_per_fOhm_m2": 0.2527, "perfect_crystal's_ballistic_conductance_per_fOhm_m2": 0.606, "percent_of_channels_reflected": 58.3, "program's_estimate_of_the_k_sum's_error_in_the_conductance_percent": 0.8}, "PBEsol": {"specific_resistance_fOhm_m2": 2.14, "conductance_per_fOhm_m2": 0.2673, "perfect_crystal's_ballistic_conductance_per_fOhm_m2": 0.624, "percent_of_channels_reflected": 57.2, "program's_estimate_of_the_k_sum's_error_in_the_conductance_percent": 0.8}, "LAK": {"specific_resistance_fOhm_m2": 2.48, "conductance_per_fOhm_m2": 0.2393, "perfect_crystal's_ballistic_conductance_per_fOhm_m2": 0.589, "percent_of_channels_reflected": 59.4, "program's_estimate_of_the_k_sum's_error_in_the_conductance_percent": 0.8}}, "range_across_methods_as_percent_of_their_mean": 14.8, "resistivity_that_one_such_boundary_across_a_line_every_10_nm_would_add_uOhm_cm": {"r²SCAN": 23.1, "PBEsol": 21.4, "LAK": 24.8}, "copper_calculated_likewise": {"boundary": "Σ5 (210)[001] symmetric tilt boundary", "specific_resistance_fOhm_m2": {"r²SCAN": 0.142, "PBEsol": 0.14, "LAK": 0.146}, "this_boundary's_over_that": {"r²SCAN": 16, "PBEsol": 15, "LAK": 17}}, "the_boundary": {"about": "In r²SCAN, for the clean boundary in the periodic bicrystal. A bond joins unlike atoms within 3.07 Å. An atom is disturbed if its neighbours lie, as a root mean square, over a tenth of the shortest bond from their places in either grain. The grains are distorted even in their middles, so the bicrystal's two boundaries interact. ", "lattice_constants_A": [3.235, 3.235, 3.181], "energy_J_m2": 1.478, "excess_volume_A3_per_A2": 0.23, "repeat's_area_A2": 52.3, "the_boundary's_plane_is": "no mirror or glide plane", "disturbed_atoms_per_nm2": 36.4, "net_bonds_missing_per_nm2": 1.9, "shortest_distances_A": {"bicrystal": {"Mo–Mo": 2.85, "Mo–P": 2.31, "P–P": 2.58}, "bulk": {"Mo–Mo": 3.18, "Mo–P": 2.45, "P–P": 3.18}}}, "its_electrons": {"method": "r²SCAN", "percent_reflected_at_0.15_eV_below_the_Fermi_level_at_it_and_0.15_eV_above": [60, 58, 57], "least_and_most_Bader_charge_e": {"between_the_crystals": {"Mo": [0.64, 0.86], "P": [-0.94, -0.6]}, "in_the_lower_crystal": {"P": -0.81, "Mo": 0.81}}}, "structure": {"repeat_in_the_plane_A": [[3.2352, 0.0, 0.0], [-1.6176, 16.1514, 0.0]], "lower_crystal": {"fills_the_heights_below_A": 0.517, "vectors_A": [[-3.2352, 0.0, 0.0], [-1.6176, -16.1514, 0.0], [0.0, -3.1331, 0.5519]], "atoms_A": [["Mo", 0.809, 7.7, 6.817], ["P", -0.809, 6.296, 8.013]]}, "atoms_between_A": [["Mo", 0.809, 9.865, 0.748], ["P", -0.809, 14.726, 0.838], ["Mo", 0.809, 6.723, 1.298], ["P", -0.809, 11.598, 1.383], ["Mo", 0.809, 3.586, 1.856], ["P", -0.809, 8.459, 1.93], ["Mo", 0.809, 0.457, 2.409], ["P", 2.426, 5.311, 2.492], ["Mo", -0.809, 13.488, 2.955], ["P", 2.426, 2.175, 3.059], ["Mo", -0.809, 10.362, 3.488], ["P", 0.809, 15.207, 3.617], ["Mo", 2.426, 7.213, 4.033], ["P", 0.809, 12.098, 4.147], ["Mo", 2.426, 4.064, 4.617], ["P", 0.809, 8.964, 4.658], ["Mo", 2.426, 0.934, 5.194], ["P", 0.809, 5.791, 5.217], ["Mo", 0.809, 13.972, 5.74], ["P", 0.809, 2.642, 5.829], ["Mo", 0.809, 10.862, 6.249], ["P", -0.809, 15.675, 6.424], ["Mo", 0.809, 7.708, 6.734], ["P", -0.809, 12.595, 6.949], ["Mo", 0.809, 4.548, 7.356], ["P", -0.809, 9.472, 7.383], ["P", 2.426, 6.29, 7.889], ["Mo", 0.809, 1.416, 7.984], ["P", 2.426, 3.125, 8.584], ["Mo", -0.809, 14.433, 8.573], ["Mo", -0.809, 11.328, 9.047], ["P", 2.426, -0.003, 9.22], ["Mo", -0.809, 8.204, 9.415], ["P", 0.809, 13.019, 9.848], ["Mo", 2.426, 5.061, 10.086], ["P", 0.809, 9.945, 10.153], ["P", 0.809, 6.762, 10.421], ["Mo", 2.426, 1.967, 10.736], ["Mo", 0.809, 14.913, 11.327], ["P", 0.809, 3.719, 11.441], ["P", 0.809, 0.514, 11.847], ["Mo", 0.809, 11.636, 11.978], ["Mo", 0.809, 8.415, 12.033], ["P", 2.426, 6.434, 12.394], ["P", -0.809, 10.011, 12.949], ["P", -0.809, 13.24, 12.949], ["Mo", 0.809, 2.698, 13.603], ["Mo", -0.809, 15.451, 13.865], ["Mo", 0.809, 6.222, 14.225], ["P", 2.426, 1.07, 14.432], ["P", 2.426, 4.353, 14.717], ["Mo", 0.809, 9.511, 14.756], ["Mo", 0.809, 12.747, 15.063], ["P", 2.426, 7.706, 15.366], ["P", -0.809, 11.005, 15.869], ["Mo", 0.809, 15.663, 16.19], ["Mo", 2.426, 2.625, 16.424], ["P", -0.809, 13.906, 16.479], ["Mo", 2.426, 5.768, 16.913], ["P", 0.809, 0.982, 17.211], ["Mo", -0.809, 8.964, 17.466], ["P", 0.809, 4.064, 17.598], ["P", 0.809, 7.205, 18.105], ["Mo", -0.809, 12.068, 18.085], ["P", 0.809, 10.345, 18.684], ["Mo", -0.809, 15.187, 18.714], ["Mo", 0.809, 2.206, 19.253], ["P", 0.809, 13.454, 19.296], ["Mo", 0.809, 5.329, 19.712], ["P", 2.426, 0.462, 19.885], ["Mo", 0.809, 8.452, 20.246], ["P", 2.426, 3.627, 20.4], ["Mo", 0.809, 11.574, 20.829], ["P", 2.426, 6.732, 20.91], ["Mo", 0.809, 14.709, 21.43], ["P", -0.809, 9.839, 21.462], ["Mo", 2.426, 1.712, 21.968], ["P", -0.809, 12.977, 22.044], ["Mo", 2.426, 4.847, 22.504], ["P", -0.809, 16.123, 22.612], ["Mo", 2.426, 7.966, 23.041], ["P", 0.809, 3.121, 23.155], ["Mo", -0.809, 11.091, 23.593], ["P", 0.809, 6.247, 23.696], ["Mo", -0.809, 14.226, 24.166], ["P", 0.809, 9.366, 24.242], ["Mo", 0.809, 1.216, 24.718], ["P", 0.809, 12.494, 24.798], ["Mo", 0.809, 4.351, 25.266], ["P", 0.809, 15.634, 25.36], ["Mo", 0.809, 7.481, 25.812], ["P", 2.426, 2.618, 25.909]], "upper_crystal": {"fills_the_heights_above_A": 26.136, "vectors_A": [[3.2352, 0.0, 0.0], [1.6176, 16.1514, 0.0], [0.0, 3.1331, 0.5519]], "atoms_A": [["Mo", 0.809, 8.451, 20.295], ["P", 2.426, 9.856, 21.491]]}}, "notes_on_the_results": {"doubts": ["Few or none of the search's random starts led straight to this form, so a lower one may well exist.", "In the transmission's longer slab r²SCAN leaves a force of 0.12 eV/Å on a relaxed atom."]}, "run_times": ["r²SCAN relaxation between two leads, in our DFT code (144 atoms): 728 s on 32 vCPUs (Intel Xeon).", "r²SCAN transmission in our DFT code (200 atoms): 4,171 s on 32 vCPUs (AMD EPYC 9755).", "PBEsol transmission in our DFT code (200 atoms): 2,604 s on 32 vCPUs (AMD EPYC 9755).", "LAK transmission in our DFT code (200 atoms): 5,808 s on 32 vCPUs (AMD EPYC)."]}